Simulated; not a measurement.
{"formula": "InP", "space_group": "F-43m", "property": "a dopant's or impurity's charge states, levels and formation energy", "of": {"defect": "S on P's site"}, "series": ["Guests on P's site in InP (F-43m)", "S on P's site in different crystals"], "results": {"r²SCAN+rVV10": {"method": {"name": "r²SCAN+rVV10 supercell at one k-point, searched from several starting structures in PBEsol, corrected for its size, and set against HSE06's band edges, with the energies of the states that are stable or nearly so from a larger supercell of 128 atoms at four k-points", "program": "VASP 6.6.1 for the supercells and the alignment of the band edges, and our DFT code for the host's permittivities, gap in HSE06 and competing phases, with our own scripts for the search, the relaxations and the size correction", "known_error": "As it's run here, 16 levels of single donors were 0.12 eV from measured ones on average, or 39% of their mean depth. It gave no value for 4 more, which may be the harder ones. The tests of the method as it's run here weren't blind: the calculation, and our rules for which values count, were refined after results on those cases had been seen, though nothing was fitted to them. With earlier builds and no larger supercell, a blind test missed our pass mark on 20 donors, whose depths were 0.15 eV from measured ones on average (75% of the mean depth). Formation energies were checked only for 8 interstitial 3d metals in Si, and were 0.43 eV (16%) from measured ones on average, and mostly too low.", "formation_energies": "They are VASP's, all lowered by 0.03 eV, which is our DFT code's difference from it on single points at a charge of +1, each with its own elements. That is because VASP's PAW files here are lighter."}, "values": {"host_band_gap_in_HSE06_eV": 1.42, "stable_charges": [1, 0], "transition_levels": [{"charges": "+1/0", "rests_on": "a hydrogen-like model with r²SCAN's band mass", "above_valence_band_eV": 1.41, "below_conduction_band_eV": 0.01, "kind": "shallow donor"}], "formation_energy_with_fermi_level_at_valence_band_top_eV": {"+1": -0.77, "0": 0.64}, "formation_energy_with_fermi_level_in_mid_gap_eV": -0.06, "growth_for_these_energies": {"favours_the_defect": "most", "chemical_potentials_from_elements_at_0_K_eV": {"S": -1.41, "P": -0.71}, "in_equilibrium_with": ["solid InS from the Materials Project"]}}, "bader_charges": {"method": "Bader's partition of r²SCAN+rVV10's density in our DFT code, on VASP's structures and spins, in units of e. They are usually much smaller than formal charges.", "by_the_cell's_charge": {"+1": {"guest": -0.99, "atom_that_it_replaces": -0.97, "nearest_neighbours": [{"element": "In", "count": 4, "mean_charge": 1.04, "in_the_perfect_crystal": 0.97}]}}}, "second_code": {"method": "Our DFT code repeated the stable states in r²SCAN+rVV10 as single points on VASP's structures and spins, with its own PAW files and its own energies of the elements. It then searched each for a lower electronic state, with the spin free and the atoms held. The structures, the band edges, any change in a larger supercell and any hydrogen-like estimate are taken from the first calculation, so those aren't checked.", "formation_energy_from_the_elements_in_mid_gap": {"VASP_eV": -0.73, "dft_eV": -0.77, "difference_as_percent": -4.6}, "search_by_charge": {"+1": "It found no state more than 0.05 eV lower."}}}, "HSE06": {"method": {"name": "HSE06 supercell at one k-point, with the atoms relaxed from where r²SCAN+rVV10 left them after a search in PBEsol, and corrected for its size, with r²SCAN+rVV10's changes of energy in a larger supercell of 128 atoms at four k-points", "program": "Our DFT code, after the semilocal runs in VASP 6.6.1, with our own scripts for the search, the relaxations and the size correction", "known_error": "As it's run here, 19 levels of single donors were 0.10 eV from measured ones on average, or 32% of their mean depth. It gave no value for 1 more, which may be the harder ones. The tests of the method as it's run here weren't blind: the calculation, and our rules for which values count, were refined after results on those cases had been seen, though nothing was fitted to them. With an earlier build of VASP, no larger supercell and the atoms held, a blind test missed our pass mark on 20 donors, whose depths were 0.13 eV from measured ones on average (59% of the mean depth)."}, "values": {"host_band_gap_eV": 1.42, "stable_charges": [1, 0], "transition_levels": [{"charges": "+1/0", "rests_on": "a hydrogen-like model with r²SCAN's band mass", "above_valence_band_eV": 1.42, "below_conduction_band_eV": 0.0, "kind": "shallow donor"}]}, "second_code": {"method": "For a random sample, VASP repeated this study in HSE06 with its own PAW files, from the same structures of r²SCAN's, which it relaxed. It shares the host's gap, the step from the supercell's k-point to the valence-band top, the permittivity and r²SCAN's changes in a larger supercell. It tried only the spins that r²SCAN had, and made no search for a lower state.", "formation_energy_from_the_elements_in_mid_gap": {"dft_eV": -0.71, "VASP_eV": -0.69, "difference_as_percent": 2.8}, "result": "Neither code has a settled deep level."}}, "DD-RSH-CAM": {"method": {"name": "DD-RSH-CAM supercell at one k-point, with the atoms relaxed from where r²SCAN+rVV10 left them after a search in PBEsol, and corrected for its size, with r²SCAN+rVV10's changes of energy in a larger supercell of 128 atoms at four k-points", "program": "Our DFT code, after the semilocal runs in VASP 6.6.1, with our own scripts for the search, the relaxations and the size correction", "known_error": "As it's run here, 20 levels of single donors were 0.15 eV from measured ones on average, or 50% of their mean depth, and mostly too deep. The tests of the method as it's run here weren't blind: the calculation, and our rules for which values count, were refined after results on those cases had been seen, though nothing was fitted to them. With an earlier build of VASP, no larger supercell and the atoms held, a blind test missed our pass mark on 17 donors, whose depths were 0.19 eV from measured ones on average (79% of the mean depth)."}, "values": {"host_band_gap_eV": 1.45, "stable_charges": [1, 0], "transition_levels": [{"charges": "+1/0", "rests_on": "a hydrogen-like model with r²SCAN's band mass", "above_valence_band_eV": 1.45, "below_conduction_band_eV": 0.0, "kind": "shallow donor"}]}, "second_code": {"method": "For a random sample, VASP repeated this study in DD-RSH-CAM with its own PAW files, from the same structures of r²SCAN's, which it relaxed. It shares the host's gap, the step from the supercell's k-point to the valence-band top, the permittivity and r²SCAN's changes in a larger supercell. It tried only the spins that r²SCAN had, and made no search for a lower state.", "result": "Neither code has a settled deep level."}}}, "agreement": "The functionals r²SCAN+rVV10, HSE06 and DD-RSH-CAM agree that this defect can turn positive (a donor level), and that it is stable at a charge of +1 and 0. A level counts here however deep it is, and needn't dope the crystal. The one level that can be compared is (+1/0): r²SCAN+rVV10, HSE06 and DD-RSH-CAM make it shallow by the same hydrogen-like model, and differ by 1% of the gap. These results aren't independent: the hybrids start from r²SCAN+rVV10's structures and spins, or from each other's, and try no other charge, and r²SCAN+rVV10 takes HSE06's band edges.", "formation_energy_from_the_elements_in_mid_gap": {"about": "The guest comes from its element at 0 K, and any atom that it replaces returns to its own, so no compound limits their chemical potentials. The Fermi level is in the middle of HSE06's gap, and each method has its own lowest charge there. The elements have r²SCAN's structures and magnetic orders in each method, but for weak moments and moves worth under 0.05 eV, and any change that r²SCAN found in a larger supercell is added in each. Unless it's noted otherwise, the r²SCAN and rev-vdW-DF2 values are VASP's, shifted by our DFT code's difference from it on single points in r²SCAN. The HSE06 value comes from the same code and supercells as its levels, with no dispersion forces. The rev-vdW-DF2 value comes from single points in VASP on r²SCAN's structures and spins, at each charge within 0.5 eV of the lowest in r²SCAN. HSE06's and rev-vdW-DF2's formation energies haven't been checked against measurements.", "r²SCAN+rVV10": {"program": "VASP, shifted towards our DFT code", "charge": 1, "energy_eV": -0.77}, "HSE06": {"program": "our DFT code", "charge": 1, "energy_eV": -0.71, "by_charge_with_fermi_level_at_valence_band_top_eV": {"+1": -1.42}}, "rev-vdW-DF2": {"program": "VASP, shifted towards our DFT code", "charge": 1, "energy_eV": -0.71}, "agreement": {"on_the_sign": "they agree", "spread_eV": 0.06, "spread_as_percent_of_the_mean_size": 8}}, "explaining_quantities": {"about": "These are for the first supercell, and the charges that came out stable, except those whose energy is only an estimate. Each functional relaxes from the last one's structure, and stops once it's predicted to gain under 8 meV more (16 in r²SCAN, after its first step), so distances may be a few hundredths of an Å off its own minimum, or still the last one's. One k-point can split bonds that should be equal, by as much as 6% for a soft centre in a narrow gap, and so a splitting of that size doesn't show a real distortion. A guest's move off its site may be false too. Orbitals are Kohn–Sham ones at the supercell's one k-point, which misses the band edges, and count from that functional's own valence-band top with no correction for the cell's charge, so they aren't transition levels. The nearest atoms needn't all be bonded.", "host_band_edges_on_r²SCAN+rVV10's_structure_with_the_mean_potentials_aligned": {"r²SCAN+rVV10": {"valence_band_top_eV": 0.0, "conduction_band_bottom_eV": 1.06}, "HSE06": {"valence_band_top_eV": -0.24, "conduction_band_bottom_eV": 1.18}}, "host_static_permittivity_in_r²SCAN_principal_values": [12.5, 12.5, 12.5], "r²SCAN+rVV10": {"moments_and_shares": "within VASP's atomic spheres", "nearest_atoms_of_the_replaced_atom_Å": {"In": [2.55, 2.55, 2.55, 2.55]}, "by_charge": {"+1": {"no_atom_moved_in_this_functional": true, "nearest_atoms_Å": {"In": [2.62, 2.63, 2.64, 2.65]}, "guest_off_its_site_Å": 0.01, "largest_move_of_a_host_atom_Å": 0.09, "the_cell's_moment_μB": 0, "highest_filled_orbital": {"eV": -0.17, "percent_on_the_guest": 1}, "lowest_empty_orbital": {"eV": 1.82, "percent_on_the_guest": 10}}}}, "HSE06": {"moments_and_shares": "Hirshfeld's and Voronoi's, in our DFT code", "nearest_atoms_of_the_replaced_atom_Å": {"In": [2.55, 2.55, 2.55, 2.55]}, "by_charge": {"+1": {"no_atom_moved_in_this_functional": true, "nearest_atoms_Å": {"In": [2.62, 2.63, 2.64, 2.65]}, "guest_off_its_site_Å": 0.01, "largest_move_of_a_host_atom_Å": 0.09, "the_cell's_moment_μB": 0, "highest_filled_orbital": {"eV": -0.22, "percent_on_the_guest": 1}, "lowest_empty_orbital": {"eV": 2.28, "percent_on_the_guest": 10}}}}, "DD-RSH-CAM": {"moments_and_shares": "Hirshfeld's and Voronoi's, in our DFT code", "nearest_atoms_of_the_replaced_atom_Å": {"In": [2.55, 2.55, 2.55, 2.55]}, "by_charge": {"+1": {"no_atom_moved_in_this_functional": true, "nearest_atoms_Å": {"In": [2.62, 2.63, 2.64, 2.65]}, "guest_off_its_site_Å": 0.01, "largest_move_of_a_host_atom_Å": 0.09, "the_cell's_moment_μB": 0, "highest_filled_orbital": {"eV": -0.22, "percent_on_the_guest": 1}, "lowest_empty_orbital": {"eV": 2.37, "percent_on_the_guest": 9}}}}}, "structure": {"host": {"relaxed_in": "r²SCAN+rVV10", "relaxed_by": "our DFT code", "cell": {"a": 5.886}, "sites": [["In", "4a", 0, 0, 0], ["P", "4c", 0.25, 0.25, 0.25]], "starting_structure": "a measured one from the Crystallography Open Database"}, "defect_in_r²SCAN+rVV10": {"supercell_vectors_Å": [[-8.829, 0.0, 8.829], [0.0, 8.829, 8.829], [-8.829, 8.829, 0.0]], "the_16_nearest_atoms_from_the_guest_by_charge_Å": {"+1": [["In", 1.52, -1.5, 1.52], ["In", -1.53, -1.5, -1.53], ["In", -1.52, 1.54, 1.51], ["In", 1.52, 1.55, -1.52], ["P", 0.01, -2.93, -2.94], ["P", -0.01, -2.93, 2.94], ["P", -2.94, -2.93, 0.02], ["P", 2.94, -2.93, -0.02], ["P", -2.94, 0.0, 2.94], ["P", 2.94, 0.0, -2.94], ["P", 2.95, 0.03, 2.95], ["P", -2.95, 2.95, -0.03], ["P", 0.02, 2.96, 2.94], ["P", -2.95, 0.03, -2.95], ["P", 2.94, 2.96, 0.02], ["P", -0.02, 2.96, -2.95]]}}}, "notes": {"on all the methods": ["Charges from +1 to −3 were calculated, in a supercell of 54 atoms whose images lie 12.5 Å apart. There, at one mean-value k-point, away from Γ, VASP relaxed 26 defect structures with PBEsol, and then, with r²SCAN+rVV10, the best at each charge that the defect held. A relaxation stops, often at its first step in the second functional, once it is predicted to gain under 4 meV more in the first or 8 meV in the second (16 after its first step), and that gain is counted. One that runs out of steps may have up to 50 meV left. The size correction (after Kumagai and Oba) uses a static permittivity of 12.5. Of the structures in PBEsol, 4 began from random distortions, at a charge of +1. Where PBEsol left other forms near the best there, the lowest few were relaxed in r²SCAN+rVV10 too. Last, two in PBEsol began from the best structure of a nearby charge. That stage found no clearly lower state that is counted.", "At a charge of +1, it has 4 In at 2.64 Å, where P had 4 In at 2.55 Å.", "Only the nearest neighbours are listed, so longer bonds may be left out.", "Every value leaves out spin–orbit coupling, which in r²SCAN+rVV10 narrows the host's gap by 0.03 eV (3%).", "The host was relaxed with its symmetry kept. On a coarser k-mesh that both codes took, VASP's gap with the supercell's PAW files differs from our DFT code's in HSE06 by −0.004 eV (−0.2%), and in DD-RSH-CAM by −0.016 eV (−1.1%).", "DD-RSH-CAM's share of exact exchange comes from the electronic permittivity in r²SCAN, and wasn't made self-consistent. Fitted to the screening in the random-phase approximation on r²SCAN's bands, its inverse range is 1.20 Å⁻¹.", "The search can still miss a lower structure. In 91 settled defects of a random sample, twelve further random starting structures at each charge that they held lowered the least energy at some Fermi level by over 0.1 eV in 11, in r²SCAN's first supercell. The median of those falls was 0.4 eV (17% of the gap), and the largest 1.9 eV. Counting unstable charges too, 27 of 424 states fell by over 0.1 eV. This record's values include no such further random structures.", "To scale any error here, 0.1 eV is 7.1% of this crystal's gap in HSE06. The tests and other runs of ours that the methods' notes cite mostly used earlier builds of the programs."], "on r²SCAN+rVV10": ["Aligned by the mean electrostatic potential, HSE06's valence-band top lies 0.24 eV below r²SCAN+rVV10's, and its conduction-band bottom 0.12 eV above r²SCAN+rVV10's, whose gap is 1.06 eV with the supercell's settings. Unless it is said below, a deep level stays put while those edges move, so its depth changes by that edge's shift.", "With r²SCAN+rVV10, VASP also relaxed the states that are stable or nearly so in a larger supercell, of 128 atoms whose images lie 16.6 Å apart, and corrected them likewise. That changed their energies by −0.01 eV at +1. In that cell they and the perfect crystal were last relaxed with four k-points in place of one, which by itself changed their energies by up to 0.01 eV. The results include those changes, while the structures are the first cell's. Any other charge takes the change of the nearest one that was repeated. Counting from the valence-band top, the first cell alone gave (+1/0) shallow, under 0.01 eV from the conduction-band bottom by a hydrogen-like model.", "The level (+1/0) is shallow: no deeper state of its electron was found by a search that began in PBEsol, and a hydrogen-like model with a calculated band mass of 0.097 free-electron masses binds it by under 0.01 eV.", "With the Fermi level at the valence-band top, the formation energy is 3.37 eV at a charge of −1, 5.65 eV at −2 and 7.65 eV at −3. By these runs those charges are never stable, and in a larger cell the defect may not keep them.", "With the Fermi level less than 0.77 eV above the valence-band top its energy is below zero, so it would form until it had pushed the Fermi level back.", "The chemical potentials rest on energies at 0 K in r²SCAN+rVV10, by our DFT code, of the elements, the host and any competing phases, each relaxed within its symmetry and searched for lower magnetic states in small cells. Those phases were picked from lists of known and predicted crystals by earlier calculations and learned potentials' estimates, so one may have been missed. Unmeasured cells that seem to be only the host with a little of the guest weren't counted.", "The formation energy depends only on the difference between the two chemical potentials, and other pairs may give the same."], "on HSE06": ["Our DFT code then relaxed the perfect cell and five of the defect's structures in HSE06, on the same lattice but without dispersion forces. The perfect cell's atoms hardly moved. The valence-band top is the perfect cell's highest level, moved by HSE06's step from its k-point to the true top, and the gap of 1.4 eV is HSE06's by our DFT code.", "At each structure's end our DFT code searched for a lower electronic state, with the net spin free. The atoms were held in that search, so it can miss a state that is lower only once they have moved. For the states that count it found none more than 0.03 eV lower.", "With r²SCAN+rVV10, VASP also relaxed the states that are stable or nearly so in a larger supercell, of 128 atoms whose images lie 16.6 Å apart, and corrected them likewise. That changed their energies by −0.01 eV at +1. In that cell they and the perfect crystal were last relaxed with four k-points in place of one, which by itself changed their energies by up to 0.01 eV. HSE06 wasn't run in that cell, and its energies at those charges are given the same changes. Any other charge takes the change of the nearest one that was repeated.", "As the Fermi level rises through the gap, the defect's charge goes from +1 to 0. (+1/0) is shallow: no deeper state of its electron was found, and a hydrogen-like model with a calculated band mass of 0.097 free-electron masses binds it by under 0.01 eV. No negative state was found to be stable in the gap.", "Counting from the valence-band top, the study from r²SCAN+rVV10's energies, in the same gap, has (+1/0) shallow, under 0.01 eV from the conduction-band bottom by a hydrogen-like model.", "The defect's own relaxation in HSE06 gained 0.00 eV at +1, 0.00 eV at 0, 0.02 eV at −1, 0.01 eV at −2 and 0.02 eV at −3.", "A shallow level's depth isn't the hybrid's own, since the model takes the mass and permittivity that the study in r²SCAN used."], "on DD-RSH-CAM": ["Our DFT code then relaxed the perfect cell and five of the defect's structures in DD-RSH-CAM, on the same lattice but without dispersion forces. The perfect cell's atoms hardly moved. The valence-band top is the perfect cell's highest level, moved by DD-RSH-CAM's step from its k-point to the true top, and the gap of 1.5 eV is DD-RSH-CAM's by our DFT code. DD-RSH-CAM's share of exact exchange falls from 100% at short range to 10% at long range, which is the inverse of the crystal's electronic permittivity, and is half way between at 0.4 Å.", "At each structure's end our DFT code searched for a lower electronic state, with the net spin free. The atoms were held in that search, so it can miss a state that is lower only once they have moved. For the states that count it found none more than 0.03 eV lower.", "With r²SCAN+rVV10, VASP also relaxed the states that are stable or nearly so in a larger supercell, of 128 atoms whose images lie 16.6 Å apart, and corrected them likewise. That changed their energies by −0.01 eV at +1. In that cell they and the perfect crystal were last relaxed with four k-points in place of one, which by itself changed their energies by up to 0.01 eV. DD-RSH-CAM wasn't run in that cell, and its energies at those charges are given the same changes. Any other charge takes the change of the nearest one that was repeated.", "As the Fermi level rises through the gap, the defect's charge goes from +1 to 0. (+1/0) is shallow: no deeper state of its electron was found, and a hydrogen-like model with a calculated band mass of 0.097 free-electron masses binds it by under 0.01 eV. No negative state was found to be stable in the gap.", "Counting from the valence-band top, the study from r²SCAN+rVV10's energies, in HSE06's gap of 1.4 eV, has (+1/0) shallow, under 0.01 eV from the conduction-band bottom by a hydrogen-like model.", "The defect's own relaxation in DD-RSH-CAM gained 0.00 eV at +1, 0.00 eV at 0, 0.01 eV at −1, 0.01 eV at −2 and 0.01 eV at −3.", "A shallow level's depth isn't the hybrid's own, since the model takes the mass and permittivity that the study in r²SCAN used."]}, "run_times": ["HSE06 single point, with a search for lower states, in our DFT code (54 atoms): 141 s on 8 vCPUs (AMD EPYC).", "HSE06 relaxation, with a search for lower states, in our DFT code (54 atoms): 51 s on 8 vCPUs (AMD EPYC).", "HSE06 band edges of the host in our DFT code (2 atoms): 5 s on 16 vCPUs (AMD EPYC).", "HSE06 relaxation, with a search for lower states, in our DFT code, 5 runs (54 atoms): 10 to 24 s each on one H200.", "DD-RSH-CAM single point, with a search for lower states, in our DFT code (54 atoms): 185 s on 8 vCPUs (AMD EPYC).", "DD-RSH-CAM relaxation, with a search for lower states, in our DFT code (54 atoms): 76 s on 8 vCPUs (AMD EPYC).", "DD-RSH-CAM band edges of the host in our DFT code (2 atoms): 6 s on 16 vCPUs (AMD EPYC).", "DD-RSH-CAM relaxation, with a search for lower states, in our DFT code, 5 runs (54 atoms): 19 to 30 s each on one H200.", "HSE06 single point of a reference in our DFT code, 2 runs (4 to 32 atoms): 9 to 44 s each on 8 vCPUs (AMD EPYC).", "r²SCAN+rVV10 single point, with a search for lower states, in our DFT code, 2 runs (54 atoms): 41 to 50 s each on 8 vCPUs (AMD EPYC, Intel Xeon).", "r²SCAN+rVV10 single point of a reference in our DFT code, 2 runs (4 to 32 atoms): 5 to 8 s each on 8 vCPUs (AMD EPYC, Intel Xeon)."]}